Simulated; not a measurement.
{"formula": "ErAl3C3", "space_group": "P6_3/mmc", "property": "lattice thermal conductivity", "of": {"temperature_K": 300}, "method": {"name": "harmonic phonons by finite displacements in r²SCAN", "program": "Our DFT code for the forces and phonopy 4.13 for the interpolation, with our own scripts for the force constants and sums", "known_error": "In our tests of r²SCAN, 11 of 136 crystals with a measured structure had an imaginary mode, and in 7 crystals whose lowest mode was at 20i to 73i cm⁻¹, VASP's lay within 9 cm⁻¹ of it."}, "notes": ["Our tests of these vibrations against measurement had no crystal with a partly filled 4f shell in the core.", "The remaining notes are on the crystal's structure and ground state.", "Er is calculated as trivalent, with its 4f electrons held in the core, so their moment and levels are left out. Its PAW file is pslibrary's, regenerated with an added f projector that was set by agreement with VASP."], "caution": "Some of these results are doubtful; see the notes after them.", "structure": {"cell": {"a": 3.405, "c": 17.172}, "sites": [["Er", "2a", 0, 0, 0], ["Al", "2c", "1/3", "2/3", 0.25], ["Al", "4f", "1/3", "2/3", 0.6333], ["C", "2d", "1/3", "2/3", 0.75], ["C", "4f", "1/3", "2/3", 0.092]], "relaxed_in": "r²SCAN", "starting_structure": "a calculated one from the Materials Project"}, "values": {"conductivity_W_per_m_K": null}, "ground_state": {"method": "r²SCAN", "program": "our DFT code", "energy_above_hull_meV_per_atom": 0, "magnetic_order_without_4f_moments": "none"}, "notes_on_the_results": {"notes": ["No conductivity was calculated, since the Boltzmann equation needs every phonon to be real.", "With so small a gap the electrons are smeared by 0.15 eV, as a metal's are, which can put some of them across it.", "There are imaginary modes at 2 of the 4 wavevectors that were calculated. The lowest calculated mode is 95i cm⁻¹ at M. It has 83% of its kinetic energy on Al and 12% on C, and moves the atoms mostly along c. Al moves furthest. So the crystal would distort at 0 K, unless zero-point motion prevents it. Heat can make such a structure stable, which harmonic phonons can't show. The interpolation between the waves goes down to 135i cm⁻¹, which may be its own error.", "The remaining notes are on the crystal's structure and ground state.", "In r²SCAN, a gap as narrow as this crystal's is often half the real one, or less."]}, "run_times": {"this_property": ["Our DFT code, r²SCAN single point (14 atoms, 576 k-points): 21 s on 4 vCPUs (AMD EPYC).", "Our DFT code, r²SCAN single point, 29 runs: from 26 s (14 atoms, 576 k-points) to 58 s (28 atoms, 288 k-points) on 16 vCPUs (AMD EPYC), summing to 21 min.", "phonopy, phonon spectrum and thermal properties from given force constants (14 atoms): 2 s on 4 vCPUs (AMD EPYC).", "phonopy, phonon density of states from given force constants (14 atoms): 2 s on 4 vCPUs (AMD EPYC).", "Together these used 5.6 vCPU-hours."]}}